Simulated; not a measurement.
{"film": "amorphous In–Zn oxide (In:Zn = 2:1)", "defect": "one H in an oxygen vacancy", "method": "Plane-wave PAW DFT in VASP 6.6.1, with the potentials In_d, Ga_d_GW, Zn, O and H, at 450 eV, in a periodic amorphous cell of about 72 metal atoms, made self-consistent at the one k-point (¼, ¼, ¼). Each run begins with a rough one in PBEsol, which in a charged cell gives a BRMIX warning, as it starts from neutral atoms. Every run is a single point at a structure that r²SCAN relaxed in our DFT code, in a cell that a learned potential had quenched. A defect's structure is a minimum from a search about one site. It needn't be the lowest there, nor its charge the stable one. The cell has one defect for about 100 O, and a uniform background cancels any charge. Its O are matched to the perfect film's by the least movement, which also names any vacant site, and a distance from the defect is from the nearest of that site and its H. r²SCAN and LAK are meta-GGAs, and HSE06 is a screened hybrid. A quadrupole coupling, as NMR sees it, is C_Q = eQV_zz/h, where V_zz is the largest principal value in size of the electric field gradient at the nucleus, with the atoms at rest and no spin. η is that tensor's asymmetry, from 0 to 1, and near 1 the sign of C_Q means little. Q is 2.85783 for ²H, −25.58 for ¹⁷O, 772 for ¹¹⁵In, 107 for ⁷¹Ga and 122 for ⁶⁷Zn, in mb (Pyykkö, Mol. Phys. 116, 1328, 2018), the last good to 8%. The cores are frozen, so their polarisation is left out. The atoms described are any H, any hydroxyl's O, the nearest metal to any H on metal and, where electrons are trapped, the nearby metal or pair of metals whose spheres gain most s electrons in r²SCAN. Beside an H, those must also match the metals that hold the electrons in our DFT code. If that leaves no O or no metal, the most changed one is added, which is that within 4 Å whose 1s level the defect moves most, up or down. In, Ga and Zn count as bonded to O within 2.65, 2.35 and 2.5 Å, and to H within 2.45, 2.2 and 2.25, and H to O within 1.3.", "film's_making": "The film is modelled by 8 cubic, periodic and stoichiometric cells of 168 atoms, with no surface and no hydrogen of their own. A learned potential cooled each from a melt, at 30 K/ps from 1,900 to 700 K, at no pressure. Most compositions were cooled more slowly, but those like this one then tend to crystallise. r²SCAN relaxed the cells to zero pressure, though a cube keeps a shear stress of about 1 GPa, and aged them: it put a vacancy (neutral, and +2) or a proton at each O, or a hydride beside each metal atom, relaxed, undid that and relaxed again, and kept any form that was over 0.04 eV lower with no O–O or metal–metal bond. A wider search can still find lower ones. A sputtered or ALD film isn't made so, and its structure may differ.", "known_errors": "Against PySCF's r²SCAN with all electrons in 11 small molecules, the gradients at In, Ga and Zn were on average 10 to 12% too small with the usual potentials, and 2 to 4% with semicore ones, which free the next s and p shells. With either they were about 4% too small at O, and 3% too large at H. In four cells of amorphous InGaZnO₄, semicore potentials raised In's by 10%, Ga's by 9% and Zn's by 4%. No value here is corrected for that. In five defects' cells with the usual potentials, a cutoff of 600 eV or four k-points moved an element's in r²SCAN by under 1% on average. No larger cell was tried, and no second code has repeated a film.", "lab_check": "Against seven measured couplings of Zn, Ga and O in crystalline oxides and hydroxides, r²SCAN's median miss was 20%, which misses our bar of 15%, LAK's 20% and HSE06's 18%. r²SCAN's were 20 to 26% too small at three Ga, 43% at the one Zn, and up to 17% too large at three O. With semicore potentials, which we tried afterwards, its median miss was 18%. We found none at In or H, or in a film.", "series": "Quadrupole couplings: single H atoms in oxygen vacancies in amorphous In–Zn oxide (In:Zn = 2:1)", "cell": {"name": "cell 6, site 154", "atoms_with_no_defect": "In48 Zn24 O96", "side_Å": 13.01, "film's_density_g/cm³": 6.48}, "charge": "+1", "hydrogen_is": "H on metal", "metals_about_the_vacant_site_in_the_perfect_film": "In3", "atoms_within_4_Å_of_the_defect_or_described_below,_by_their_numbers_in_this_cell,_xyz_in_Å": "the vacant site: 0.18 -0.11 0.31; H 167: 0.00 0.00 0.00; In 2: 0.62 -0.81 -1.46; In 32: -1.11 1.68 -0.20; O 90: -2.45 0.40 1.06; O 159: -0.38 2.26 1.74; O 164: 2.42 0.91 -1.18; O 81: -1.07 -2.10 -1.69; O 92: -0.73 -2.64 1.75; O 151: -1.94 0.97 -2.15; O 122: 0.55 0.25 -3.20; O 146: 0.07 2.99 -1.30; In 33: -2.47 -1.62 1.88; O 74: 3.08 -1.28 1.74; In 24: -2.94 -0.84 -1.65; O 108: 2.25 -2.09 -1.68; In 46: -0.66 -3.56 -0.13; O 73: 0.35 -1.02 3.83; In 28: -2.00 1.51 2.97; In 30: 1.51 2.20 -2.71; O 162: -3.30 -2.06 -0.04; Zn 61: 3.55 -0.58 -1.63; In 6: 2.37 -0.57 3.56; In 7: 3.07 -2.85 0.36", "nuclei": [{"nucleus": "²H of atom 167", "is": "an H on metal", "neighbours_(and_how_many_O_each_metal_has)": "In at 1.78 Å (4 O), In at 2.02 Å (5 O); nearest O at 2.70 and 2.85 Å", "C_Q_MHz": {"r²SCAN": 0.057, "LAK": 0.059, "HSE06": 0.058}, "η": {"r²SCAN": 0.34, "LAK": 0.33, "HSE06": 0.35}}, {"nucleus": "¹⁷O of atom 74", "is": "the most changed O within 4 Å", "neighbours_(and_how_many_O_each_metal_has)": "In at 2.08 Å (6 O), In at 2.08 Å (6 O), In at 2.15 Å (6 O)", "from_the_defect_Å": 3.44, "in_the_perfect_film": "In at 2.07 Å (4 O), In at 2.10 Å (6 O), In at 2.21 Å (6 O)", "moved_from_there_Å": 0.13, "in_the_perfect_film_in_r²SCAN": {"C_Q_MHz": 5.04, "η": 0.48}, "C_Q_MHz": {"r²SCAN": 4.4, "LAK": 4.03, "HSE06": 4.68}, "η": {"r²SCAN": 0.66, "LAK": 0.64, "HSE06": 0.67}}, {"nucleus": "¹¹⁵In of atom 2", "is": "the nearest metal to an H on metal", "neighbours": "O at 2.03, 2.08, 2.14 and 2.51 Å; H at 1.78 Å; nearest metal Zn at 2.94 Å", "from_the_defect_Å": 1.78, "in_the_perfect_film": "O at 2.03, 2.04, 2.08, 2.11 and 2.64 Å; nearest metal Zn at 2.92 Å", "moved_from_there_Å": 0.15, "in_the_perfect_film_in_r²SCAN": {"C_Q_MHz": -138, "η": 0.87}, "C_Q_MHz": {"r²SCAN": -207, "LAK": -207, "HSE06": -216}, "η": {"r²SCAN": 0.57, "LAK": 0.57, "HSE06": 0.57}}], "other_atoms_within_4_Å": {"columns": "the atom (and its neighbours), its distance from the defect in Å, C_Q in MHz in the perfect film in r²SCAN, the same here in r²SCAN, LAK and HSE06, and η here in r²SCAN", "rows": ["In 32 (5 O and 1 H, was 6 O) 2.02 88 -128 -126 -137 0.45", "O 90 (In4) 2.70 -1.11 1.17 1.10 1.20 0.29", "O 159 (In3Zn) 2.83 -2.14 2.39 2.12 2.57 0.94", "O 164 (In3Zn) 2.85 3.64 3.51 3.21 3.69 0.40", "O 81 (In4) 2.90 2.75 2.95 2.73 3.14 0.68", "O 92 (In3) 3.04 5.12 5.47 4.99 5.77 0.43", "O 151 (In2Zn2) 3.06 3.80 3.78 3.62 3.88 0.75", "O 122 (In3Zn) 3.25 3.61 3.39 3.23 3.52 0.70", "O 146 (In3Zn) 3.26 1.95 2.12 1.99 2.25 0.76", "In 33 (5 O) 3.43 118 119 116 126 0.22", "In 24 (5 O) 3.47 -198 -204 -203 -216 0.80", "O 108 (In3Zn) 3.48 2.03 2.17 2.04 2.35 0.89", "In 46 (5 O) 3.58 -136 -164 -162 -172 0.44", "O 73 (In3) 3.64 5.73 5.09 4.70 5.35 0.32", "In 28 (6 O) 3.80 -130 -122 -120 -128 0.76", "In 30 (6 O) 3.80 -111 -118 -116 -125 0.43", "O 162 (In3) 3.89 3.16 3.16 2.83 3.42 0.62", "Zn 61 (4 O) 3.91 22.1 23.1 23.4 23.5 0.32", "In 6 (6 O, was 4 O) 3.94 172 250 246 262 0.20", "In 7 (6 O) 3.98 143 180 181 190 0.97"]}, "run_times": ["r²SCAN ground state, with core levels and field gradients, in VASP, 2 runs (168 atoms): 589 to 742 s each on 16 vCPUs (Intel Xeon).", "LAK ground state, with core levels and field gradients, in VASP (168 atoms): 884 s on 16 vCPUs (AMD EPYC).", "HSE06 ground state, with core levels and field gradients, in VASP (168 atoms): 3,543 s on 16 vCPUs (AMD EPYC)."]}